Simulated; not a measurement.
{"material": "amorphous Ge₃₆Te₆₄", "family": "infrared chalcogenide glasses", "design": {"base": "Te", "second": "Ge", "second_percent": 36, "third": null, "third_percent": 0, "fourth": null, "fourth_percent": 0}, "nominal_atomic_percent": {"Ge": 36.0, "Te": 64.0}, "method": "One cell of this glass, which learned potentials quenched from the melt and DFT then relaxed. One cell's values scatter about the glass's. The melts were cooled under a load, which was chosen to bring six trial glasses near their measured densities. So fast a quench leaves more disorder than a real glass has, and the composition may really crystallise or unmix. VASP then calculated the cells in r²SCAN+rVV10 at one k-point, without spin. A cell counts as relaxed if no force is over 0.15 eV/Å. A learned potential proposes how the ions follow a strain or a field, and directions in which it slides are pinned. That can leave one cell's modulus a fifth too high. The moduli are Voigt's averages, an upper bound. Neighbours are counted within 0.4 Å of the sum of their covalent radii but not across four-membered rings, and their means are over the atoms. The mean bond length averages each kind of bond's median. The formation energy is from the elements' crystals and molecules, whose runs had their own cutoff and k-meshes, with no correction. The electrons' responses are plain r²SCAN's. The spectrum is of independent electrons on a finer mesh, with the empty bands raised by HSE06's shift. Tauc's line is fitted where α is 100,000 to 400,000 per cm. The index is at 1550 nm, from that spectrum alone. The index leaves out the defects' absorption, below the Tauc gap or under 0.25 eV in r²SCAN. A nearly gapless cell's index can be a fifth from the others'.", "check_against_measurements": {"summary": "Against measurements on chalcogenide films and glasses, this method's mean error, and its root-mean-square error in a change, were: density 3% low and 4% (32 cases, and 1 with no value); Young's modulus 14% low and 20% (32 cases); index 7% high and 11% (18 cases); dielectric constant κ 4% high and 24% (8 cases, and 2 with no value); Tauc gap 22% low and 29% (27 cases). Over amorphous materials of all sorts, they were 1% high and 2% for 50 bond lengths, and 1% high and 13% for 53 coordination numbers. Between like materials the Tauc gap did no better than predicting no change. There were too few cases to judge dielectric constant κ. No formation energy or thermal conductivity was compared.", "properties": {"density": {"bar": "met", "least_change_taken_as_resolved": "10%"}, "Young's modulus": {"bar": "missed, with an error in a change of 20%, against a bar of 13% and 44% for predicting no change", "least_change_taken_as_resolved": "22%"}, "refractive index": {"bar": "missed, with an error in a change of 11%, against a bar of 3.5% and 22% for predicting no change", "least_change_taken_as_resolved": "13%"}, "mean bond length": {"bar": "missed, with an error in a change of 2.7% among films, against a bar of 2% and 22% for predicting no change", "least_change_taken_as_resolved": "4%"}, "mean coordination number": {"bar": "missed, with an error in a change of 13% (15% among films), against a bar of 10% and 69% for predicting no change", "least_change_taken_as_resolved": "17%"}}, "failed": {"Tauc gap, between like materials": "an error in a change of 29%, against a bar of 9% and 24% for predicting no change"}}, "atoms_in_the_cell": {"Ge": 36, "Te": 64}, "density_g_per_cm3": 5.268, "youngs_modulus_gpa": 19.463, "mean_coordination": 2.78, "mean_bond_length_angstrom": 2.667, "formation_energy_ev_per_atom": 0.063, "refractive_index": 4.135, "tauc_gap_ev": 0.46, "bulk_modulus_gpa": 15.995, "shear_modulus_gpa": 7.502, "hse06_gap_between_levels_at_gamma_ev": 0.364, "failures": ["It gave no response to a field. Its gap in r²SCAN is under 0.25 eV, which is too narrow for a finite field."], "structure_from_the_learned_potential": {"cubic_cell_side_angstrom": 14.866, "positions_angstrom": {"Ge": [[12.217, 4.713, 3.655], [4.083, 2.668, 10.043], [2.587, 4.164, 5.583], [14.42, 11.883, 6.834], [0.53, 10.99, 1.098], [10.512, 0.752, 12.359], [4.116, 4.968, 1.491], [7.88, 10.452, 1.498], [6.51, 14.306, 13.644], [14.816, 8.286, 7.754], [14.598, 2.349, 2.529], [4.841, 0.766, 6.125], [6.853, 13.219, 8.546], [0.551, 0.938, 6.038], [11.999, 5.949, 5.853], [14.615, 14.72, 1.922], [13.353, 10.764, 10.027], [8.793, 4.371, 12.373], [12.397, 14.461, 8.977], [9.218, 6.647, 3.595], [2.689, 13.143, 4.161], [13.415, 8.652, 13.473], [9.334, 14.45, 5.871], [12.475, 0.792, 6.801], [11.484, 11.275, 1.101], [0.713, 7.24, 3.168], [4.086, 2.136, 13.84], [4.403, 6.393, 9.859], [1.392, 4.944, 9.175], [6.95, 6.273, 0.403], [14.445, 10.873, 13.722], [12.384, 14.713, 13.812], [5.96, 9.614, 9.062], [12.224, 5.898, 11.141], [13.095, 8.152, 2.627], [7.484, 6.714, 7.414]], "Te": [[5.393, 12.553, 12.149], [8.434, 9.513, 9.935], [2.833, 4.924, 11.393], [1.768, 13.261, 0.983], [13.56, 10.803, 2.966], [6.597, 4.127, 1.868], [7.169, 1.248, 11.824], [4.516, 6.801, 14.527], [0.862, 9.286, 10.317], [14.742, 13.151, 9.209], [8.105, 12.244, 6.547], [8.099, 0.681, 3.826], [2.878, 6.586, 7.742], [1.783, 10.321, 7.131], [14.68, 6.482, 5.677], [11.784, 8.499, 11.425], [12.649, 9.892, 7.467], [5.569, 11.563, 1.839], [0.26, 1.558, 11.342], [2.284, 9.08, 1.033], [4.676, 11.839, 8.672], [0.264, 6.743, 13.415], [1.813, 2.503, 8.395], [10.469, 2.954, 13.9], [10.085, 4.928, 10.113], [5.092, 0.46, 0.666], [11.126, 8.188, 4.557], [6.644, 5.147, 9.338], [13.0, 4.884, 13.38], [8.77, 13.457, 14.686], [9.586, 8.172, 7.862], [0.022, 13.637, 4.41], [13.692, 5.393, 9.026], [6.033, 3.639, 12.801], [11.707, 13.527, 5.332], [8.227, 13.085, 10.806], [12.575, 12.306, 12.709], [8.671, 6.83, 13.451], [3.103, 0.806, 11.796], [9.645, 11.32, 3.141], [10.125, 4.825, 2.027], [12.283, 1.741, 10.533], [2.737, 14.239, 6.867], [1.672, 11.216, 12.234], [5.712, 14.228, 4.124], [8.714, 10.805, 13.908], [4.726, 8.603, 11.122], [1.96, 2.017, 3.956], [6.282, 0.867, 8.276], [2.64, 10.454, 4.489], [14.28, 5.127, 1.988], [5.697, 8.474, 6.731], [10.695, 12.517, 9.438], [4.08, 10.818, 14.415], [14.509, 1.375, 14.067], [5.114, 3.269, 5.569], [2.292, 3.425, 0.376], [11.581, 8.32, 0.458], [3.353, 6.114, 3.71], [9.937, 1.503, 7.491], [7.225, 8.014, 2.458], [8.265, 5.148, 5.504], [12.425, 2.169, 4.048], [12.04, 14.216, 1.501]]}}, "structure_relaxed_by_dft": {"cubic_cell_side_angstrom": 15.035, "positions_angstrom": {"Ge": [[12.652, 4.836, 3.771], [4.016, 2.868, 9.644], [2.453, 4.322, 5.355], [14.733, 12.081, 7.09], [0.358, 11.093, 1.231], [10.773, 0.51, 12.491], [4.103, 4.846, 1.25], [7.995, 10.514, 1.692], [6.669, 14.411, 13.705], [15.007, 8.476, 8.0], [0.161, 2.533, 2.018], [4.76, 0.957, 6.212], [6.94, 13.552, 8.559], [14.749, 1.675, 5.612], [12.256, 5.903, 6.055], [14.954, 14.965, 1.956], [13.386, 10.824, 10.237], [9.018, 4.227, 12.781], [12.636, 14.465, 9.013], [9.4, 6.707, 3.725], [2.638, 13.593, 4.6], [13.589, 8.529, 13.828], [9.279, 14.659, 5.784], [12.517, 0.567, 6.784], [11.579, 11.334, 1.269], [0.954, 7.514, 3.323], [4.1, 2.153, 13.532], [4.409, 6.641, 9.888], [1.325, 5.075, 9.232], [7.018, 6.225, 0.454], [14.522, 10.827, 13.967], [12.775, 14.522, 13.724], [5.99, 9.947, 9.312], [12.415, 5.689, 11.467], [13.407, 8.414, 2.988], [7.605, 7.058, 7.5]], "Te": [[5.458, 12.445, 12.512], [8.297, 9.291, 10.398], [2.94, 4.988, 11.364], [1.785, 13.262, 1.14], [13.585, 11.139, 3.167], [6.598, 4.008, 1.757], [7.336, 1.124, 11.791], [4.65, 6.737, 14.524], [0.722, 9.369, 10.63], [14.838, 13.145, 9.652], [7.929, 12.507, 6.44], [7.979, 1.027, 3.963], [2.793, 6.788, 7.822], [1.876, 10.494, 7.492], [14.849, 6.656, 5.935], [11.863, 8.251, 11.854], [12.885, 10.098, 7.463], [5.733, 11.755, 2.017], [0.281, 1.713, 11.116], [1.995, 9.098, 1.142], [4.737, 12.227, 8.948], [0.259, 6.596, 13.612], [1.622, 2.706, 8.224], [10.619, 2.618, 14.149], [10.222, 4.682, 10.475], [4.973, 0.475, 0.3], [11.314, 8.188, 4.818], [6.735, 5.519, 9.437], [13.243, 4.691, 13.739], [8.929, 13.587, 14.889], [9.678, 8.518, 8.192], [14.953, 14.185, 4.538], [13.738, 5.543, 9.182], [6.331, 3.599, 12.736], [11.608, 13.718, 5.139], [8.593, 13.353, 10.646], [12.459, 12.007, 12.879], [9.003, 6.646, 13.895], [3.12, 0.88, 11.378], [9.785, 11.281, 3.366], [10.395, 4.782, 2.318], [12.358, 1.6, 10.522], [2.747, 14.594, 7.131], [1.592, 11.313, 12.508], [5.545, 14.788, 4.007], [8.851, 10.924, 14.27], [4.565, 8.845, 11.231], [2.13, 2.155, 3.771], [6.418, 1.049, 8.224], [2.491, 10.878, 4.791], [14.569, 5.539, 2.048], [5.742, 8.821, 6.956], [10.829, 12.544, 9.228], [4.403, 10.958, 14.79], [0.229, 0.234, 13.543], [4.933, 3.534, 6.066], [2.24, 3.331, 0.014], [11.859, 8.344, 0.793], [3.454, 6.14, 3.44], [10.088, 1.388, 7.535], [7.338, 8.009, 2.495], [8.146, 5.382, 5.575], [12.86, 2.219, 3.697], [12.452, 14.305, 1.285]]}}, "run_times": ["melt and quench on a learned NEP in LAMMPS, and an anneal on PET-MAD-S 1.6, 6 runs (100 atoms): 639 to 1,162 s each on 4 vCPUs (Intel Xeon).", "r²SCAN+rVV10 relaxation in VASP, 6 runs (100 atoms): 771 to 2,084 s each on 16 vCPUs (AMD EPYC, Intel Xeon).", "r²SCAN response to a field in VASP, 2 runs (100 atoms): 3,195 to 4,160 s each on 16 vCPUs (AMD EPYC).", "r²SCAN+rVV10 force constants in VASP, 2 runs (100 atoms): 522 to 621 s each on 16 vCPUs (Intel Xeon).", "r²SCAN+rVV10 elastic constants in VASP, 6 runs (100 atoms): 755 to 1,809 s each on 16 vCPUs (AMD EPYC, Intel Xeon).", "HSE06 levels in VASP, 4 runs (100 atoms): 156 to 296 s each on 16 vCPUs (AMD EPYC, Intel Xeon).", "r²SCAN optical spectrum in VASP, 4 runs (100 atoms): 463 to 842 s each on 16 vCPUs (AMD EPYC, Intel Xeon).", "r²SCAN response to a field in VASP, with no result, 2 runs: 98 to 9,083 s each on 16 vCPUs (AMD EPYC)."]}